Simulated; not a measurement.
{"formula": "LaIrIn2", "space_group": "Cmcm", "property": "electric field gradients and quadrupole couplings", "method": {"name": "r²SCAN", "program": "dft", "known_error": "These runs use's own PAW data, which differ from the ground state's."}, "notes": ["The gradients are for atoms at rest. Vzz is the tensor's principal value of largest size. A coupling is the size of eQVzz/h, for the isotope's tabulated quadrupole moment Q (Stone, IAEA, INDC(NDS)-0833, 2021).", "Spin–orbit coupling is left out, which can move the gradients at and beside Ir and In. In our tests it moved some heavy elements' by next to nothing, and Bi's in Bi₂Se₃ by over half."], "caution": "Some of these results are doubtful; see the notes after them.", "structure": {"cell": {"a": 4.462, "b": 10.28, "c": 8.151}, "sites": [["La", "4c", 0, 0.0647, 0.25], ["Ir", "4c", 0, 0.7865, 0.25], ["In", "8f", 0, 0.3503, 0.0509]], "relaxed_in": "r²SCAN", "starting_structure": "a calculated one from the Materials Project"}, "values": {"sites": {"La": {"Vzz_1e21_V_per_m2": 12.3, "asymmetry": 0.46, "isotope": "139La", "quadrupole_coupling_size_MHz": 61.2, "highest_NQR_line_MHz": 12.8}, "Ir": {"Vzz_1e21_V_per_m2": 30.0, "asymmetry": 0.25, "Vzz_axis": "along b (towards a neighbouring La)", "isotope": "191Ir", "quadrupole_coupling_size_MHz": 591, "highest_NQR_line_MHz": 299}, "In": {"Vzz_1e21_V_per_m2": 8.29, "asymmetry": 0.16, "isotope": "115In", "quadrupole_coupling_size_MHz": 155, "highest_NQR_line_MHz": 25.7}}}, "ground_state": {"method": "r²SCAN", "program": "dft", "energy_above_hull_meV_per_atom": 0, "magnetic_order": "none"}, "notes_on_the_results": {"notes": ["By Löwdin's projections in the DFT code, Ir's d orbitals hold 8.18 electrons, and dxy + dx²−y² − (dxz + dyz)/2 − dz² is −0.02, with z along the axis of Vzz. These counts move charge from anions to cations, so they compare only between sites with like neighbours, and to about 0.03 electron. A positive imbalance makes Vzz more positive, but uneven p orbitals, which aren't counted, often outweigh it.", "The gradient at Ir is less sure than the known error says.", "At La and In, a coarser mesh of k-points may change the gradient by up to a quarter, or by 0.04 × 10²¹ V/m² where it is small."]}, "run_times": {"this_property": ["r²SCAN single point with electric field gradients (8 atoms, 2,160 k-points): 98 s on 4 vCPUs (Intel Xeon).", "r²SCAN single point with electric field gradients on a coarser k-mesh as a check (8 atoms, 1,024 k-points): 88 s on 4 vCPUs (Intel Xeon).", "r²SCAN single point (8 atoms, 480 k-points): 17 s on 4 vCPUs (AMD EPYC).", "Together these used 14 vCPU-minutes."]}}